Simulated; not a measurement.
{"formula": "SeO2", "space_group": "Pmc2_1", "property": "relaxed structure and formation energy", "method": {"name": "r²SCAN+rVV10", "program": "dft", "known_error": "On crystals of molecules or chains in our tests, it missed measured formation enthalpies by 0.07 eV per atom and volumes by 3% on average. Its competing phases and elements may have used any of our builds. Put on one zero, their energies agreed within 0.13 meV per atom in nine of ten, but about one magnetic run in fifty ended in another state."}, "notes": ["A learned potential took the relaxation's first steps, and DFT finished it. No distortion of lower symmetry was looked for, except any that an order of spins or orbitals brings, so the crystal may be unstable against one.", "The hull is built from a list of measured and predicted phases of these elements, in the same method. Most of those were relaxed by a learned potential and then loosely by DFT, which in a few left the potential's cell as it was.", "A label such as Se1 counts that element's sites, in the structure's order.", "The formation energy is relative to trigonal Se and O₂ molecules.", "The gap in r²SCAN+rVV10 is typically 20 to 30% too narrow, by our tests."], "structure": {"cell": {"a": 5.081, "b": 4.496, "c": 14.602}, "sites": [["Se", "2a", 0, 0.0252, 0], ["Se", "2a", 0, 0.4576, 0.2522], ["Se", "2b", 0.5, 0.1651, 0.6892], ["Se", "2b", 0.5, 0.4123, 0.9418], ["O", "2a", 0, 0.1024, 0.2321], ["O", "2a", 0, 0.3264, 0.474], ["O", "2b", 0.5, 0.0254, 0.5864], ["O", "2b", 0.5, 0.4428, 0.3397], ["O", "4c", 0.249, 0.4409, 0.669], ["O", "4c", 0.2502, 0.1366, 0.9195]], "relaxed_in": "r²SCAN+rVV10", "before_relaxation": {"source": "a calculated one from the Materials Project", "space_group": "Pmc2_1", "cell": {"a": 5.098, "b": 4.501, "c": 15.102}, "sites": [["Se", "2a", 0, 0.0071, 0], ["Se", "2a", 0, 0.4719, 0.2521], ["Se", "2b", 0.5, 0.1534, 0.6881], ["Se", "2b", 0.5, 0.391, 0.9399], ["O", "2a", 0, 0.1151, 0.2337], ["O", "2a", 0, 0.3468, 0.4766], ["O", "2b", 0.5, 0.0244, 0.5869], ["O", "2b", 0.5, 0.4755, 0.3393], ["O", "4c", 0.2491, 0.4312, 0.6714], ["O", "4c", 0.2503, 0.113, 0.9215]]}}, "values": {"formation_energy_eV_per_atom": -0.748, "energy_above_hull_meV_per_atom": 0, "cohesive_energy_eV_per_atom": 3.55, "band_gap_eV": 4.07, "gap_is_direct": false, "least_direct_gap_eV": 4.24, "density_g_per_cm3": 4.42, "volume_Å3_per_atom": 13.9, "magnetic_order": "none", "dimensions_of_bonding": 1, "is_polar": true, "nearest_neighbours_Å": {"Se–O": 1.62}, "neighbours": {"Se1, Se2, Se3 and Se4": "3 O at 1.62 to 1.81 Å [SeO₃ trigonal pyramid]", "O1, O2, O3 and O4": "1 Se at 1.62 to 1.63 Å", "O5 and O6": "2 Se at 1.80 to 1.81 Å (124 to 125° apart)"}, "lowest_mixture_of_other_formulas": [{"formula": "Se4O9", "space_group": "R-3", "share_of_atoms": 0.963, "formation_energy_eV_per_atom": -0.577, "structure_is_by_analogy": true}, {"formula": "Se", "share_of_atoms": 0.037}], "energy_above_that_mixture_meV_per_atom": -193}, "measured": ["Measured on SeO2 (downeyite, P42/mbc): density 4.161 g/cm³ (X-ray).", "Measured on SeO2 (selenolite, P42/mbc): density 4.162 g/cm³.", "Measured on SeO2 (P42/mbc): formation enthalpy -225 kJ/mol (298 K).", "Measured on SeO2 (P42/mbc): formation enthalpy -230 kJ/mol (298 K).", "Measured on SeO2 (P42/mbc): formation enthalpy -236.1 kJ/mol (298 K).", "Measured on SeO2 (P42/mbc): volume 14.75 Å³/atom (286 K, diffraction).", "Measured on SeO2 (P42/mbc): volume 14.65 Å³/atom (173 K, diffraction).", "Measured on SeO2 (P42/mbc): volume 14.58 Å³/atom (139 K, diffraction)."], "notes_on_the_results": {"notes": ["Through its 3 O, each Se shares corners with 2 Se (Se–O–Se 124 to 125°).", "The strongest bonds, judged by their lengths, form chains, and the shortest contact between those is Se–O at 2.82 Å.", "Another structure of this formula, a measured one (COD 9008418) in space group P4_2/mbc, lies 5 meV per atom below the crystal, which counts as a tie, and its volume is about 4% larger.", "No moments survive from a start with parallel spins.", "The band gap is indirect, from a point near k = (0.5, 0.14, 0) to a point near k = (0, 0.05, 0). The least direct gap lies at a point near k = (0, 0.05, 0). Here k is in the reciprocal axes of the conventional cell."]}, "run_times": {"relaxation_and_ground_state": ["r²SCAN+rVV10 single point (24 atoms, 32 k-points, spin-polarised): 15 s on 16 vCPUs (Intel Xeon).", "r²SCAN+rVV10 relaxation, 2 runs (24 atoms): 15 s (120 k-points, 2 steps) and 21 s (32 k-points, 9 steps) on 16 vCPUs (AMD EPYC).", "r²SCAN+rVV10 single point with band energies, 2 runs (24 atoms, 32 k-points): 9 s (bands at 11 k-points) and 15 s (bands at 59 k-points) on 16 vCPUs (AMD EPYC).", "r²SCAN+rVV10 single point with band energies (24 atoms, 32 k-points, bands at 7 k-points): 21 s on 4 vCPUs (AMD EPYC).", "Together these used 21 vCPU-minutes."]}}